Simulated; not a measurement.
{"formula": "Ti3ON", "space_group": "R3c", "property": "band gap", "method": {"name": "HSE06, without phonons or spin–orbit coupling", "program": "dft", "known_error": "In our tests HSE06 closed several narrow gaps, of up to 0.3 eV, and an optical one of 0.75 eV. A zero can also be false where the real crystal has a lower symmetry."}, "notes": ["The calculation keeps the crystal's symmetry, so it could miss a gap that needs orbitals or charges to order, or atoms to pair."], "structure": {"cell": {"a": 5.161, "c": 14.45}, "sites": [["Ti", "18b", 0.0033, 0.3291, 0], ["O", "6a", 0, 0, 0.0903], ["N", "6a", 0, 0, 0.4115]], "relaxed_in": "r²SCAN", "starting_structure": "a calculated one from the Alexandria database"}, "values": {"band_gap_eV": 0.0}, "ground_state": {"method": "r²SCAN", "program": "dft", "energy_above_hull_meV_per_atom": 51, "band_gap_eV": 0.0, "magnetic_order": "none"}, "run_times": {"this_property": ["HSE06 single point with band energies (10 atoms, 196 k-points, bands at 10 k-points): 3.4 min on 16 vCPUs (AMD EPYC).", "HSE06 single point (10 atoms, 196 k-points): 43 s on 16 vCPUs (AMD EPYC).", "Together these used 65 vCPU-minutes."]}}